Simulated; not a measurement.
{"molecule": "AlMe(NH2)2", "what": "The cross section and rate for the ionisation of diamido(methyl)aluminium by electrons, with its polarisability, in the gas", "formula": "CH7AlN2", "ligands": {"Me": "methyl", "NH2": "amido"}, "about": "Each species is calculated as one molecule in vacuum, in its lowest form found. Molecules are chosen to fill series, and some have never been made.", "series": ["The ions of MMe(NH2)2, in the gas", "The ions of Al(NH2)2X, in the gas", "The ions of AlMeX2, in the gas", "The ions of AlMe₃₋ₙ(NH2)ₙ, in the gas", "The ions of AlMe(NH2)ₙ, in the gas"], "method": {"structure": "The lowest form found of the neutral, a singlet, from starts that the learned potential OrbMol-v2 proposed. It was relaxed in ωB97X-D3(BJ), in PySCF.", "cross_section": "The binary-encounter-Bethe (BEB) model of Kim and Rudd (Phys. Rev. A 50, 3954), a formula with no fitted constant, on the binding and kinetic energies of Hartree–Fock orbitals from PySCF 2.15.1. Those are in def2-TZVP. The level with the largest share (100%) of the orbital that ωB97X-D3(BJ)'s ion lacks is moved to ωB97M-V's vertical ionisation energy, as is any that lies above that, and the others keep Hartree–Fock's energies, which are often too deep. The rates depend strongly on those levels, so they're rougher than the peak. It's the total over all the ions that a collision gives, but leaves out excitation followed by autoionisation. Orbitals of like energies are listed together. Atoms beyond Ne have that basis uncontracted, and SBKJC core potentials, after Huo and Kim (Chem. Phys. Lett. 319, 576). Ionisation from those cores is left out.", "on_G₀W₀'s_levels": "The same sum, on ωB97X-D3(BJ)'s orbitals in that basis, with their binding energies from PySCF's G₀W₀ (density-fitted, by analytic continuation), and with no level moved. Each estimates a band of the photoelectron spectrum, without spin–orbit coupling, though beyond about 20 eV a real band often breaks up into satellites. Levels that DFT puts deeper than 40 eV only keep DFT's energies, and are marked so. A level's make-up is Löwdin's, in the free atoms' orbitals.", "dipole_and_polarisability": "ωB97M-V without its VV10 term, in PySCF, with all electrons in x2c-TZVPPall and diffuse functions. The polarisability is the electronic part alone, from the dipole in small static fields."}, "checks_against_measurements": ["On 13 measured peak cross sections of main-group molecules (etchants, CO2 and halides of Si, Ga, Ge and Sn), BEB on Hartree–Fock's levels is off by a mean of 1.54 Å² (20.6%), and it misses the limits that were set beforehand (20% in values, 50% in their differences, and 85% of those with the right sign). Its mean signed error is -9.8%, and its largest is 3.71 Å². Its differences between related molecules are 38% off, and 10 of the 11 that are clearly not zero have the right sign. On those 13, BEB on G₀W₀'s levels is off by 22.7%, and misses the limits too. On 7 more (alcohols, oxides of nitrogen and C2H2), which are too few to judge, the two are off by 12.5% and 20.6%, or 16.1% and 19.5% with a rough value for SiMe4.", "The rates, and the cross sections away from the peak, aren't checked.", "On 240 measured photoelectron bands up to 20 eV, of 50 small closed-shell molecules with no metal (matched in order), G₀W₀ is off by a mean of 0.24 eV (1.6%) and at most 1.0 eV, which passes the limit of 3% that was set beforehand. On 58 measured first bands of closed shells, many with heavy atoms, G₀W₀ is off by a mean of 0.15 eV (1.3%) and at most 0.5 eV, which passes the limit of 3% that was set beforehand. Radicals' aren't checked.", "On 16 measured polarisabilities (of hydrides, halides, three metallocenes and OsO4), ωB97M-V is off by a mean of 0.31 Å³ (3.6%), which passes the limit of 6% that was set beforehand, as do its trends. It had no case like this one, so this counts as unchecked."], "vertical_ionisation_energy_eV": {"ωB97M-V": 9.24, "PBE0-D3(BJ)": 8.86, "r²SCAN-D4": 8.66, "B2GP-PLYP-D3(BJ)": 9.17, "CCSD(T)": 9.37}, "Hartree–Fock_orbitals_[binding_eV,kinetic_eV,electrons]": [[10.2, 39.7, 2, "moved to the ionisation energy"], [10.9, 35.4, 2], [11.3, 27.7, 2], [14.1, 35.1, 2], [14.4, 24.8, 2], [14.6, 30.3, 2], [16.2, 31.3, 2], [17.0, 34.5, 4], [24.7, 32.1, 2], [29.7, 48.8, 4], [304.3, 435.9, 2], [422.0, 601.8, 4]], "BEB_cross_section_Å²": {"10 eV": 0.104, "12 eV": 0.57, "15 eV": 1.68, "20 eV": 4.16, "30 eV": 7.65, "50 eV": 10.5, "70 eV": 11.1, "100 eV": 10.7, "200 eV": 8.43, "500 eV": 4.91, "1000 eV": 2.96}, "its_peak": {"eV": 72, "Å²": 11.1}, "BEB_rate_coefficient_for_Maxwellian_electrons_m³_per_s": {"kT = 2 eV": {"value": 3e-16, "with_the_methods'_highest_and_lowest_ionisation_energies": [2.9e-16, 3.8e-16]}, "kT = 3 eV": {"value": 2.4e-15, "with_the_methods'_highest_and_lowest_ionisation_energies": [2.3e-15, 2.7e-15]}, "kT = 5 eV": {"value": 1.5e-14, "with_the_methods'_highest_and_lowest_ionisation_energies": [1.5e-14, 1.6e-14]}, "kT = 10 eV": {"value": 7.8e-14, "with_the_methods'_highest_and_lowest_ionisation_energies": [7.7e-14, 8.1e-14]}}, "on_G₀W₀'s_levels": {"G₀W₀_levels_[binding_eV,kinetic_eV,electrons,make-up]": [[9.4, 40.9, 2, "99% N 2p"], [10.2, 35.5, 2, "85% N 2p"], [10.8, 29.0, 2, "67% C 2p"], [13.2, 39.3, 2, "64% N 2p"], [13.8, 25.2, 2, "58% C 2p, 37% H 1s"], [13.9, 27.9, 2, "47% C 2p, 32% H 1s"], [15.2, 30.7, 2, "66% N 2p"], [16.2, 35.2, 4, "64% N 2p, 32% H 1s"], [21.9, 32.9, 2, "51% C 2s, 39% H 1s"], [25.9, 49.6, 4, "62% N 2s, 28% H 1s"], [278.4, 435.5, 2, "99% C 1s", "DFT's"], [390.8, 601.4, 4, "100% N 1s", "DFT's"]], "BEB_cross_section_Å²": {"10 eV": 0.0743, "12 eV": 0.709, "15 eV": 2.02, "20 eV": 4.8, "30 eV": 8.58, "50 eV": 11.5, "70 eV": 12.0, "100 eV": 11.6, "200 eV": 9.07, "500 eV": 5.25, "1000 eV": 3.17}, "its_peak": {"eV": 70, "Å²": 12.0}, "BEB_rate_coefficient_for_Maxwellian_electrons_m³_per_s": {"kT = 2 eV": 3.6e-16, "kT = 3 eV": 2.8e-15, "kT = 5 eV": 1.7e-14, "kT = 10 eV": 8.7e-14}, "agreement": "Its first level, at 9.42 eV, is 2% above ωB97M-V's vertical ionisation energy. Its peak is 9% above that on Hartree–Fock's levels, and its rate at kT = 3 eV is 17% above theirs."}, "in_ωB97M-V": {"dipole_moment_D": 0.49, "mean_polarisability_Å³": 8.5}, "atoms_in_ωB97X-D3(BJ)_Å": "Al 0.000 0.000 0.000; C -1.660 -0.971 -0.322; H -2.520 -0.430 0.085; H -1.848 -1.107 -1.392; H -1.652 -1.963 0.139; N 1.180 -0.581 1.194; H 1.067 -1.423 1.736; H 2.050 -0.133 1.434; N 0.361 1.492 -0.894; H 1.190 2.057 -0.795; H -0.249 1.898 -1.586", "run_times": ["ωB97X-D3(BJ) relaxations of a neutral species, with its vibrations, and its single points in four functionals and with spin–orbit coupling, and its ions at that structure, its Hartree–Fock orbitals and its dipole in small fields, in PySCF (11 atoms): 429 s on 4 vCPUs (AMD EPYC).", "ωB97X-D3(BJ) single points of a neutral and its cation, with the neutral's Hartree–Fock orbitals and G0W0 levels, in PySCF (11 atoms): 39 s on 4 vCPUs (Intel Xeon)."]}